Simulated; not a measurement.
{"formula": "Sc5Mg3", "space_group": "Cmmm", "property": "plasma frequency and Fermi velocity", "method": {"name": "r²SCAN", "program": "The DFT code and BoltzTraP2 26.3.1", "known_error": "In our tests on 28 metals, its plasma frequencies missed the measured ones by 13% in the median and were mostly too high, most of all in the magnets Fe and FeSn, at 1.7 and 2.6 times the measured."}, "notes": ["BoltzTraP2 interpolated the bands from 1638 irreducible k-points. The sums over the Fermi surface are at 300 K, without spin–orbit coupling. The plasma frequency is Drude's, unscreened. All electrons are taken to have one mean free path λ, which isn't calculated. Correlations that make electrons heavier are left out.", "These are the figures of the magnetic order that is given, and can change much with that order."], "caution": "The crystal's structure or ground state is in some doubt; see the notes after the results.", "structure": {"cell": {"a": 7.628, "b": 10.026, "c": 4.997}, "sites": [["Sc", "2a", 0, 0, 0], ["Sc", "4e", 0.25, 0.25, 0], ["Sc", "4h", 0.2553, 0, 0.5], ["Mg", "2b", 0.5, 0, 0], ["Mg", "4j", 0, 0.2431, 0.5]], "relaxed_in": "r²SCAN", "starting_structure": "a calculated one from the Alexandria database"}, "values": {"plasma_frequency_eV": 2.27, "rms_fermi_velocity_1e5_m_per_s": 2.05, "resistivity_times_mean_free_path_1e-16_ohm_m2": 20.7, "lowest_plasma_frequency_eV": 2.14, "highest_plasma_frequency_eV": 2.35, "resistivity_times_mean_free_path_along_best_axis_1e-16_ohm_m2": 19.4, "resistivity_times_mean_free_path_along_worst_axis_1e-16_ohm_m2": 23.8}, "ground_state": {"method": "r²SCAN", "program": "dft", "energy_above_hull_meV_per_atom": 51, "magnetic_order": "antiferromagnetic"}, "notes_on_the_results": {"notes": ["The plasma frequency is 2.35 eV along b, 2.32 along c and 2.14 along a, with a root mean square of 2.27. On their own k-mesh, these sums have 1.13 states per eV and atom at the Fermi level.", "The resistivity times λ is 19.4 × 10⁻¹⁶ Ω m² along c, 19.5 along b and 23.8 along a, with a harmonic mean of 20.7.", "The remaining notes are on the crystal's structure and ground state.", "Another structure of this formula, one from Alexandria in space group P4/mmm, lies 45 meV per atom below the crystal.", "DFT often gives a metal weak moments that the real one lacks, so this one's may not be real."]}, "run_times": {"this_property": ["r²SCAN single point with band energies, 11 runs (16 atoms, 240 k-points, spin-polarised): from 33 s (bands at 45 k-points) to 2.4 min (bands at 546 k-points) on 16 vCPUs, summing to 14 min.", "BoltzTraP2, band interpolation and Boltzmann transport, 5 runs (16 atoms, 26 bands): from 5 s (45 irreducible k-points) to 21 s (1,638 irreducible k-points) on 4 vCPUs (AMD EPYC), summing to 47 s.", "Together these used 3.7 vCPU-hours."]}}